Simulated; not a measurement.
{"formula": "AgAl5S8", "space_group": "F-43m", "property": "Bader charges", "method": {"name": "r²SCAN, with Bader's analysis of the density", "program": "our DFT code", "known_error": "In our tests on over 100 crystals, our DFT code's and VASP's mean charges of an element differed by 0.01 e in the median, and by about 0.3 e at most, in perchlorates, where our DFT code's match a calculation with all the electrons."}, "notes": ["Sites are numbered by element in the order of the structure's list, and are given only where an element's atoms differ by 0.05 e or more.", "A Bader charge is not an oxidation state: in a salt it's usually smaller, and in an alloy it also counts how the atoms share the space.", "Our own script averages the atoms' charges, and gives any maximum of the density on a bond between two like atoms of a non-metal or metalloid to those atoms.", "The remaining notes are on the crystal's structure and ground state.", "r²SCAN puts Cu's and Ag's filled d levels too high, so such a compound's gap is typically 0.6 to 1.1 eV too narrow, and can close."], "values": {"mean_charges_e": {"Ag": 0.42, "Al": 2.35, "S": -1.52}, "charges_of_unlike_sites_e": {"Al1": 2.31, "Al2": 2.36, "S1": -1.56, "S2": -1.48}, "mean_basin_volumes_Å3": {"Ag": 20.1, "Al": 5.0, "S": 26.8}}, "structure": {"cell": {"a": 10.12}, "sites": [["Ag", "4a", 0, 0, 0], ["Al", "4c", 0.25, 0.25, 0.25], ["Al", "16e", 0.6318, 0.6318, 0.6318], ["S", "16e", 0.3832, 0.3832, 0.3832], ["S", "16e", 0.8632, 0.8632, 0.8632]], "relaxed_in": "r²SCAN", "starting_structure": "a calculated one from the Materials Project"}, "ground_state": {"method": "r²SCAN", "program": "our DFT code", "energy_above_hull_meV_per_atom": 27, "magnetic_order": "none"}, "run_times": {"this_property": ["Our DFT code, r²SCAN single point with Bader charges (14 atoms, 6×6×6 k-mesh): 19 s on 4 vCPUs (AMD EPYC)."]}}